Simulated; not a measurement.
{"formula": "NiPt3Cu12", "space_group": "P4/mmm", "property": "optical response and colour of a metal", "method": {"name": "r²SCAN", "program": "dft", "known_error": "In our tests on 21 metals, its reflectance near 633 nm missed the measured one by 4 percentage points in the median, but by 19 to 28 in copper, TiN and AuAl₂, and in an earlier test by 38 in VN."}, "notes": ["The spectrum is that of independent particles, without local fields or spin–orbit coupling. The free electrons' damping isn't calculated, but taken as 0.1 eV. The transitions between bands are smeared by 0.1 eV, and their lifetimes, which would smooth peaks and dips, are left out.", "A reflectance is a flat surface's at normal incidence, and the colour is that of its mirror reflection in daylight. They and ε are means over polarisations. The film is free-standing and has that mean ε, and the sunlight is AM1.5G. The sphere is far smaller than the wavelength, and a value for a range is a mean over photon energy.", "r²SCAN puts the filled d bands of Cu too high, so any transitions from them begin too low, in a true metal by some tenths of an eV.", "The lowest plasmon is taken as the first energy at which ε₁ rises through zero with an ε₂ under 2, or under 5 if that zero is sharp."], "structure": {"cell": {"a": 3.666, "c": 14.487}, "sites": [["Ni", "1a", 0, 0, 0], ["Pt", "1b", 0, 0, 0.5], ["Pt", "2g", 0, 0, 0.2442], ["Cu", "1c", 0.5, 0.5, 0], ["Cu", "1d", 0.5, 0.5, 0.5], ["Cu", "2h", 0.5, 0.5, 0.2438], ["Cu", "4i", 0, 0.5, 0.1164], ["Cu", "4i", 0, 0.5, 0.3721]], "relaxed_in": "r²SCAN", "starting_structure": "a calculated one from the Alexandria database"}, "values": {"unscreened_plasma_energy_of_free_electrons_eV": 6.24, "polarisation_of_plasmon_and_onset": "none, as they are those of the mean ε", "lowest_plasmon_eV": null, "interband_onset_eV": null, "reflectance_percent": {"450 nm": 58, "550 nm": 61, "633 nm": 66, "650 nm": 66}, "permittivity_at_633_nm": {"ε1": -11, "ε2": 18}, "interband_ε2": {"0.5 eV": 19, "0.75 eV": 27, "1 eV": 38, "1.25 eV": 30, "1.5 eV": 25, "2 eV": 17, "3 eV": 10, "5 eV": 5.2}, "plasmonic_quality_−ε1/ε2_at_633_nm": 0.58, "colour_CIELAB": {"L*": 83, "a*": 2, "b*": 3, "C*": 4}, "sunlight_absorbed_by_an_opaque_piece_percent": 32, "daylight_through_a_10_nm_film_percent": 26, "width_of_hyperbolic_range_eV": 0.0, "absorption_of_a_small_sphere_in_water_um2_per_um3": {"400 to 700 nm": 18, "700 to 1350 nm": 4.3}, "mean_interband_ε2_from_800_to_2500_nm": 29}, "ground_state": {"method": "r²SCAN", "program": "dft", "energy_above_hull_meV_per_atom": 16, "magnetic_order": "none"}, "notes_on_the_results": {"notes": ["The free electrons' plasma energy is 6.24 eV (6.3 across c and 6.2 along c). The mean ε₁ first rises through zero at 5.18 eV, but with an ε₂ of 5.3 that is too damped to count as a plasmon. The mean ε has no plasmon up to 24 eV.", "Up to 8 eV, the mean ε₂ of the transitions between bands has a local peak of 38 at 1.0 eV. It is already over 1 at 0.3 eV, the lowest energy that is looked at, so no onset is given.", "The absorption of a small sphere of it in water has no strong, clear peak between 0.5 and 5 eV, but rises to 78 μm² per μm³ by 5 eV. The sphere's plasmon needs ε₁ near −3.5 and a small ε₂."]}, "run_times": {"this_property": ["r²SCAN single point with independent-particle optics (16 atoms, 288 k-points, 237 bands, k·p interpolation between the k-points): 7.9 min on 4 vCPUs (Intel Xeon)."]}}